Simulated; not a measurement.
{"formula": "CaPd2Al2", "space_group": "I4/mmm", "property": "Bader charges", "method": {"name": "r²SCAN, with Bader's analysis of the density", "program": "our DFT code", "known_error": "In our tests on over 100 crystals, our DFT code's and VASP's mean charges of an element differed by 0.01 e in the median, and by about 0.3 e at most, in perchlorates, where our DFT code's match a calculation with all the electrons."}, "notes": ["A Bader charge is not an oxidation state: in a salt it's usually smaller, and in an alloy it also counts how the atoms share the space.", "Our own script averages the atoms' charges, and gives any maximum of the density on a bond between two like atoms of a non-metal or metalloid to those atoms.", "Electrons between the atoms, as in an electride, count as an atom's unless the density has a maximum there."], "caution": "The crystal's structure or ground state is in some doubt; see the notes after the results.", "structure": {"cell": {"a": 4.1, "c": 11.268}, "sites": [["Ca", "2a", 0, 0, 0], ["Pd", "4e", 0, 0, 0.3787], ["Al", "4d", 0, 0.5, 0.25]], "relaxed_in": "r²SCAN", "starting_structure": "a calculated one from the Alexandria database"}, "values": {"mean_charges_e": {"Ca": 1.43, "Pd": -2.35, "Al": 1.64}, "mean_basin_volumes_Å3": {"Ca": 14.0, "Pd": 31.4, "Al": 8.9}}, "ground_state": {"method": "r²SCAN", "program": "our DFT code", "energy_above_hull_meV_per_atom": 53, "magnetic_order": "none"}, "notes_on_the_results": {"notes": ["The remaining notes are on the crystal's structure and ground state.", "Another structure of this formula, one from Alexandria in space group P4/nmm, lies 24 meV per atom below the crystal."]}, "run_times": {"this_property": ["Our DFT code, r²SCAN single point with Bader charges (5 atoms, 864 k-points): 17 s on 4 vCPUs (Intel Xeon)."]}}